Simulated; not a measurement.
{"formula": "Rb3Ba2NpO6", "space_group": "C2/m", "property": "magnetic ordering temperature, exchange couplings and magnons", "method": {"name": "r²SCAN+U (U = 1 eV on Np) fit to collinear orders' energies, with a classical Monte Carlo", "program": "The DFT code and UppASD 6.0.2", "known_error": "Our tests had too few crystals with such spins to give its error."}, "notes": ["These values belong to the calculated collinear order, which may well not be the real one, and another order would have others.", "The couplings are from the energies of collinear orders, with the relaxed crystal held. 10 runs were made, in cells of up to 24 atoms. The k-meshes have 18 to 24 points.", "The Curie–Weiss temperature is much rougher than an ordering temperature, and can have the wrong sign where couplings compete.", "With the same couplings, quantum spins S would have mean-field and Curie–Weiss temperatures (S + 1)/S times as large as these classical ones.", "With a U the couplings and magnons may still be too strong. Classical spins order too low, which can hide that in the temperature.", "The remaining notes are on the crystal's structure and ground state.", "The ground state's moments on neptunium are the spins alone, without the orbital moments that spin–orbit coupling brings. The real moments on neptunium, and their order, may be quite different, or they may vanish.", "With spin–orbit coupling a gap in r²SCAN+U is usually too narrow, so it needn't be nearer the real one than the gap without.", "r²SCAN+U can choose the wrong magnetic order, or give one to a crystal that really has none."], "caution": "The crystal's structure or ground state is in some doubt; see the notes after the results.", "values": {"curie_temperature_K": null}, "structure": {"cell": {"a": 6.624, "b": 11.422, "c": 6.821, "beta": 108.7}, "sites": [["Rb", "2a", 0, 0, 0], ["Rb", "4g", 0, 0.3368, 0], ["Ba", "4h", 0, 0.1662, 0.5], ["Np", "2d", 0, 0.5, 0.5], ["O", "4i", 0.2836, 0, 0.6869], ["O", "8j", 0.2006, 0.3635, 0.6859]], "relaxed_in": "r²SCAN+U (U = 1 eV on Np)", "starting_structure": "a calculated one from the Alexandria database"}, "ground_state": {"method": "r²SCAN+U", "program": "dft", "energy_above_hull_meV_per_atom": 0, "magnetic_order": "ferromagnetic", "kind_of_order_is_decided_in_this_method": false}, "notes_on_the_results": {"notes": ["Because of the f moments of Np, none of the figures below is given as a value.", "They are fitted to E = −Σ J e·e over pairs of unit vectors, so a positive J favours parallel spins. There are 5 couplings, out to 8.7 Å, which take in those of longer bonds. They have as many terms as there are energies, so nothing tests the fit. The spins are Np 2.0 μB, by the orders' net moments. Spin–orbit coupling is left out, and the functional describes the f moments of Np badly, so what follows may be far from the truth.", "The chief couplings in meV, each with the first atom's number of such neighbours: Np–Np +0.10 (4 at 6.60 Å), −0.03 (2 at 6.62 Å), 0.00 (2 at 6.82 Å), 0.00 (2 at 7.84 Å), +0.01 (4 at 8.70 Å).", "All of one atom's couplings add up to: Np +0.39 meV.", "In the model this order is stable against every small turn, so no spiral, canting or other order lies lower.", "In a classical Monte Carlo (UppASD) it orders at 0.96 K, against 1.5 K in mean field. The Curie–Weiss temperature is +1.5 K for these classical spins.", "Magnons, by UppASD's linear spin-wave theory without anisotropy: their band is 0.87 meV wide, and the stiffness D of ħω = Dq² is 2.0 meV Å², the geometric mean of three principal values that run from 0.86 to 7.1. That is an exchange stiffness A of 0.01 pJ/m.", "The remaining notes are on the crystal's structure and ground state.", "The magnetic order is undecided, since the lowest states are too close to rank with confidence.", "The gap depends on the order: in r²SCAN+U and on the same k-points, another state, with opposed spins and no net moment, has a gap that is 0.12 eV wider."]}, "run_times": {"this_property": ["r²SCAN+U single point, 8 runs (24 atoms, spin-polarised): from 19 s to 44 s (both of those: 24 k-points) on 16 vCPUs (Intel Xeon), summing to 4.3 min.", "r²SCAN+U single point, 2 runs (24 atoms, 18 k-points, spin-polarised): 69 to 89 s each on 4 vCPUs (Intel Xeon).", "UppASD, classical Heisenberg Monte Carlo temperature scan with the model's ground state and spin waves (1 spin and 7 couplings per cell, supercells of some thousands of spins): 16 s on 16 vCPUs (AMD EPYC).", "Together these used 83 vCPU-minutes."]}}